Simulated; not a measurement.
{"formula": "Y4Si3", "space_group": "I-43d", "property": "plasma frequency and Fermi velocity", "method": {"name": "r²SCAN", "program": "The DFT code and BoltzTraP2 26.3.1", "known_error": "In our tests on 28 metals, its plasma frequencies missed the measured ones by 13% in the median and were mostly too high, most of all in the magnets Fe and FeSn, at 1.7 and 2.6 times the measured."}, "notes": ["BoltzTraP2 interpolated the bands from 1078 irreducible k-points. The sums over the Fermi surface are at 300 K, without spin–orbit coupling. The plasma frequency is Drude's, unscreened. All electrons are taken to have one mean free path λ, which isn't calculated. Correlations that make electrons heavier are left out."], "caution": "Some of these results are doubtful; see the notes after them.", "values": {"plasma_frequency_eV": 0.65, "rms_fermi_velocity_1e5_m_per_s": 2.71, "resistivity_times_mean_free_path_1e-16_ohm_m2": 419}, "structure": {"cell": {"a": 8.795}, "sites": [["Y", "16c", 0.0658, 0.0658, 0.0658], ["Si", "12a", 0.375, 0, 0.25]], "relaxed_in": "r²SCAN", "starting_structure": "a calculated one, made by putting other elements into a structure from the Materials Project or the Crystallography Open Database and relaxing it with the learned potential PET-OMat"}, "ground_state": {"method": "r²SCAN", "program": "dft", "energy_above_hull_meV_per_atom": 6, "magnetic_order": "none"}, "notes_on_the_results": {"notes": ["In this method it has few carriers, whose number rests on a slight overlap of the bands, so these figures are only rough."]}, "run_times": {"this_property": ["r²SCAN single point with band energies, 2 runs (14 atoms, 5×5×5 k-mesh): 13 s (bands at 16 k-points) and 23 s (bands at 35 k-points) on 4 vCPUs (AMD EPYC).", "r²SCAN single point with band energies, 9 runs (14 atoms, 5×5×5 k-mesh): from 11 s (bands at 72 k-points) to 85 s (bands at 1,078 k-points) on 16 vCPUs, summing to 5.4 min.", "BoltzTraP2, band interpolation and Boltzmann transport, 6 runs (14 atoms, 9 bands): from 3 s (16 irreducible k-points) to 20 s (1,078 irreducible k-points) on 4 vCPUs (Intel Xeon), summing to 38 s.", "Together these used 91 vCPU-minutes."]}}